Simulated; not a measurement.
{"formula": "Ag2MoI4O14", "space_group": "C2/c", "property": "effective masses", "method": {"name": "r²SCAN without spin–orbit coupling or phonons, as the bare bands' conductivity masses, averaged over each edge's carriers at 300 K", "program": "The DFT code and BoltzTraP2 26.3.1"}, "notes": ["A carrier's mass is the harmonic mean over directions.", "The distance to the next band is the least at one k-point, among the states within 0.1 eV of the edge.", "A density-of-states mass gives the effective density of states at 300 K, and can lie under the conductivity mass where a band isn't parabolic.", "Spin–orbit coupling on its heavy atoms can change the masses markedly.", "Coordinates of k are in the reciprocal axes of the conventional cell.", "The remaining notes are on the crystal's structure and ground state.", "r²SCAN puts Cu's and Ag's filled d levels too high, so such a compound's gap is typically 0.8 to 1.5 eV too narrow, and can close."], "caution": "Some of these results are doubtful; see the notes after them.", "structure": {"cell": {"a": 12.571, "b": 5.702, "c": 17.516, "beta": 99.07}, "sites": [["Ag", "8f", 0.1747, -0.0014, 0.4615], ["Mo", "4e", 0, 0.9264, 0.25], ["I", "8f", 0.0435, 0.4134, 0.5886], ["I", "8f", 0.2125, 0.5048, 0.8265], ["O", "8f", 0.0128, 0.151, 0.8592], ["O", "8f", 0.0493, 0.3062, 0.9976], ["O", "8f", 0.1093, 0.1107, 0.2552], ["O", "8f", 0.1146, 0.3707, 0.7491], ["O", "8f", 0.1224, 0.3899, 0.3907], ["O", "8f", 0.1619, 0.2553, 0.5681], ["O", "8f", 0.2362, 0.2547, 0.1213]], "relaxed_in": "r²SCAN", "starting_structure": "a measured one from the Crystallography Open Database"}, "values": {"electron_mass_mₑ": 3.2, "electron_masses_by_direction_mₑ": {"at 4° from c": 1.4, "along b": 8.2, "at 4° from the normal to the bc plane": 11}, "electron_density_of_states_mass_mₑ": 6.8, "effective_density_of_conduction_states_at_300_K_per_cm3": 4.4e+20, "conduction_bottom_at": "near k = (0.07, 0.46, −0.01)", "distance_to_the_next_conduction_band_eV": 0.0, "hole_mass_mₑ": 5.2, "hole_masses_by_direction_mₑ": {"along b": 3.7, "along a": 3.9, "normal to the ab plane": 20}, "hole_density_of_states_mass_mₑ": 4.1, "effective_density_of_valence_states_at_300_K_per_cm3": 2.1e+20, "valence_top_at": "zone-boundary point k = (1, 0, 0)", "distance_to_the_next_valence_band_eV": 0.0}, "ground_state": {"method": "r²SCAN", "program": "dft", "energy_above_hull_meV_per_atom": 0, "magnetic_order": "none"}, "notes_on_the_results": {"on_the_method": {"known_error": "We have no test on bands as narrow as its electrons' and holes', whose masses depend strongly on the functional, and whose real carriers often hop as small polarons."}}, "run_times": {"this_property": ["r²SCAN single point with band energies, 5 runs (42 atoms, 15 k-points): from 21 s (bands at 36 k-points) to 2.5 min (bands at 320 k-points) on 16 vCPUs (AMD EPYC), summing to 9.6 min.", "r²SCAN single point with band energies (42 atoms, 15 k-points, bands at 1 k-point): 24 s on 4 vCPUs (AMD EPYC).", "BoltzTraP2, band interpolation and Boltzmann transport (42 atoms, 10 bands, 533 irreducible k-points): 4 s on 4 vCPUs (AMD EPYC).", "Together these used 2.6 vCPU-hours."]}}